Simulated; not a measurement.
{"formula": "K3U3VSe8", "space_group": "R-3m", "property": "relaxed structure and formation energy", "method": {"name": "r²SCAN+rVV10", "program": "dft", "known_error": "On compounds of Pa to Cm in our tests, with or without rVV10, it missed over 50 measured formation enthalpies by 0.07 to 0.08 eV per atom and 147 volumes by 2.2% on average. Its competing phases and elements may have used any of our builds. Put on one zero, their energies agreed within 0.13 meV per atom in nine of ten, but about one magnetic run in fifty ended in another state."}, "notes": ["A learned potential took the relaxation's first steps, and DFT finished it. No distortion of lower symmetry was looked for, except any that an order of spins or orbitals brings, so the crystal may be unstable against one.", "The values with spin–orbit coupling rest on a further run, with no atom moved and the spins started along c. All the others leave it out. With Pa to Cm we haven't tested the coupling's effect on the formation energy against measurement, and it can differ much between functionals and between programs.", "The hull is built from a list of measured and predicted phases of these elements, in the same method. Most of those were relaxed by a learned potential and then loosely by DFT, which in a few left the potential's cell as it was.", "In our tests the cohesive energies of 22 transition metals missed by 0.4 eV per atom on average, and a compound carries its elements' errors in proportion.", "In our tests the cohesive energies of Th to Cm missed by up to 1 eV per atom.", "The states at the Fermi level are averaged over about 0.1 eV.", "A label such as Se1 counts that element's sites, in the structure's order.", "The formation energy is relative to bcc K, α-U, bcc V and trigonal Se.", "Our list of phases has no other structure of this formula, so none was compared.", "A partly filled 5f shell has several states in r²SCAN, and a calculation can end in one that is up to 0.1 eV per atom above the lowest, with another gap and another ranking of the magnetic orders.", "The moments on uranium are the spins alone, without the orbital moment, which opposes the spin and is usually as large or larger. The real moments on uranium, and their order, may be quite different, or they may vanish.", "Uranium has no stable isotope, so this crystal is radioactive.", "r²SCAN puts the filled 5f levels of uranium too high and the empty ones too low, which can close a gap, and then makes its magnetic order unreliable.", "Without a U, r²SCAN+rVV10 can turn an insulating sulfide or selenide with moments into a metal, as r²SCAN did GaV₄S₈ in our tests, though most such metals had no gap in HSE06 either.", "r²SCAN+rVV10 can give a metal moments that are too large, or that the real one lacks, and can choose the wrong order."], "caution": "Some of these results are doubtful; see the notes after them.", "values": {"formation_energy_eV_per_atom": -1.516, "energy_above_hull_meV_per_atom": 24, "cohesive_energy_eV_per_atom": 4.67, "band_gap_eV": 0.0, "states_at_fermi_level_per_eV_per_atom": 0.24, "unenhanced_sommerfeld_coefficient_mJ_per_K2_per_mol_of_atoms": 0.57, "density_g_per_cm3": 5.59, "volume_Å3_per_atom": 29.98, "magnetic_order": "ferromagnetic", "kind_of_order_is_decided_in_this_method": false, "net_moment_μB_per_formula_unit": 10.0, "formation_energy_with_spin_orbit_eV_per_atom": -1.511, "band_gap_with_spin_orbit_eV": 0.0, "states_at_fermi_level_with_spin_orbit_per_eV_per_atom": 0.27, "dimensions_of_bonding": 3, "is_polar": false, "nearest_neighbours_Å": {"V–Se": 2.73, "U–Se": 2.86, "K–Se": 3.25}, "neighbours": {"K": "6 Se (2 at 3.25 and 4 at 3.29 Å) [KSe₆ octahedron, angles 73 to 107°]", "U": "6 Se (4 at 2.86 and 2 at 2.88 Å) [USe₆ octahedron, angles 83 to 97°]", "V": "6 Se at 2.73 Å [VSe₆ octahedron]", "Se1": "3 U at 2.88 Å and 3 K at 3.25 Å", "Se2": "1 V at 2.73 Å, 2 U at 2.86 Å and 2 K at 3.29 Å"}, "lowest_mixture_of_other_formulas": [{"formula": "K2USe3", "space_group": "C2/m", "share_of_atoms": 0.4, "formation_energy_eV_per_atom": -1.606, "structure_is_by_analogy": true}, {"formula": "UVSe3", "space_group": "Pnma", "share_of_atoms": 0.333, "formation_energy_eV_per_atom": -1.389, "structure_is_from": "the Materials Project"}, {"formula": "KUSe2", "space_group": "R-3m", "share_of_atoms": 0.267, "formation_energy_eV_per_atom": -1.63, "structure_is_from": "Alexandria"}], "energy_above_that_mixture_meV_per_atom": 24}, "structure": {"cell": {"a": 8.217, "c": 23.078}, "sites": [["K", "9d", 0.5, 0, 0.5], ["U", "9e", 0.5, 0, 0], ["V", "3a", 0, 0, 0], ["Se", "6c", 0, 0, 0.2626], ["Se", "18h", 0.1596, 0.8404, 0.0659]], "relaxed_in": "r²SCAN+rVV10", "before_relaxation": {"source": "a calculated one from the Alexandria database", "space_group": "R-3m", "cell": {"a": 8.147, "c": 23.734}, "sites": [["K", "9d", 0.5, 0, 0.5], ["U", "9e", 0.5, 0, 0], ["V", "3a", 0, 0, 0], ["Se", "6c", 0, 0, 0.2631], ["Se", "18h", 0.1578, 0.8422, 0.0647]]}}, "notes_on_the_results": {"notes": ["Through its 6 Se, U shares edges with 4 U and 2 V. Through its 6 Se, V shares edges with 6 U. That count leaves out K.", "The magnetic order is undecided, since the lowest states are too close to rank with confidence."]}, "run_times": {"relaxation_and_ground_state": ["The learned potential PET-OMat, first guess at the structure, which DFT may not use (15 atoms): 10 s on 4 vCPUs (AMD EPYC).", "r²SCAN+rVV10 single point, 2 runs (15 atoms): 27 s (108 k-points, light settings) and 39 s (25 k-points, spin-polarised) on 4 vCPUs (Intel Xeon).", "r²SCAN+rVV10 single point, 13 runs (spin-polarised): from 12 s (15 atoms, 108 k-points, light settings) to 2.8 min (30 atoms, 54 k-points, light settings) on 16 vCPUs, summing to 9.7 min.", "r²SCAN+rVV10 relaxation (15 atoms, 108 k-points, spin-polarised, 7 steps): 4.9 min on 16 vCPUs (Intel Xeon).", "r²SCAN+rVV10 single point (15 atoms, 108 k-points, spin-polarised, light settings): 10 min on 16 vCPUs (Intel Xeon).", "r²SCAN+rVV10 single point with band energies, 2 runs (15 atoms, 6×6×6 k-mesh, spin-polarised): 70 s (bands at 3 k-points) and 73 s (bands at 65 k-points) on 16 vCPUs (Intel Xeon).", "r²SCAN+rVV10 single point with density of states (15 atoms, 50 k-points, 400-point k-mesh for the density of states, spin-polarised): 53 s on 16 vCPUs (Intel Xeon).", "r²SCAN+rVV10+SOC single point with density of states (15 atoms, 50 k-points, 400-point k-mesh for the density of states): 1.8 min on 16 vCPUs (Intel Xeon).", "Together these used 8.1 vCPU-hours."]}}